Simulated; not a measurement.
{"material": "perovskite CaTiO₃ with 5 Zr for Ti in 8 formula units, with its cations in a quasi-random order, stress-free", "wanted": "its permittivity, soft modes and gap, as a capacitor's dielectric", "series": ["perovskite ATiO₃ with 5 Zr for Ti in 8 formula units, with its cations in a quasi-random order, stress-free: A changes", "perovskite CaTiO₃ with n times 1 Zr for Ti, with its cations in a quasi-random order, stress-free: the share changes", "perovskite CaTiO₃ with 5 M for Ti in 8 formula units, with its cations in a quasi-random order, stress-free: M changes"], "method": "Plane-wave PAW DFT in VASP 6.6.1 (a patched build, r10), at 0 K and without spin, in a neutral periodic cell, Ca₈Ti₃Zr₅O₂₄. It has a cutoff of 600 eV, mostly the GW potentials, a correction for Pulay stress, and 8 k-points, moved a quarter of a step off Γ. Its cations' order is the one in that cell whose pair correlations are nearest to a random alloy's. The learned potential PET-MAD searched for distortions from 34 shaken starts, and PBEsol relaxed its lowest 3 minima and went on from the lowest. As the cell repeats, its remaining Ti atoms form endless sheets of sites under 4 Å apart. Each functional relaxed the atoms and the lattice itself, and went on downhill wherever a vibration at Γ was unstable, alone or with a strain, whose stiffness was taken from the learned potential. So only distortions with this cell's period were tried. Force constants are by central differences: along all 117 directions in PBEsol, and along the soft and polar ones (20 in r²SCAN+rVV10 and 20 in the LDA) in the others, with PBEsol's between the rest. Optical permittivities and Born charges are by perturbation theory, which VASP doesn't have for meta-GGAs. So each permittivity that is labelled r²SCAN+rVV10 has that functional's structure and forces, but PBEsol's optical part and Born charges on that structure. For fields of 1 MV/cm, the atoms are relaxed at fixed strain under the field's forces on their zero-field Born charges, with the symmetry that the field leaves. Gaps are on a finer mesh through Γ. A hybrid's is for the r²SCAN+rVV10 structure, as PBEsol's gap there plus the hybrid's change from it on a coarse mesh. The dielectric-dependent hybrid is PBE0 with its share of exact exchange set to 1 over PBEsol's mean optical permittivity there.", "definitions": "Permittivities are relative and at fixed strain, for one domain with classical ions at 0 K, and have no part from moving walls, hopping defects or carriers. a, b and c are the conventional axes of the ideal perovskite structure, as this cell deforms them. Where it shears them, values along a, b and c are along the three perpendicular directions that lie nearest to them. A mean is a third of the trace. A numerical range is for every force constant being 0.1 eV/Å² stiffer or softer, and a permittivity is given as over a value where a direction that carries a dipole is too flat to resolve. The permittivity between two fields is the change in electric displacement over the change in field, each applied to the relaxed cell. An axis's soft mode is the lowest transverse vibration that gives at least a tenth of the ions' permittivity along it, or else the one that gives most. Where several give about a tenth, a slight change in the forces can change which that is. A negative frequency is an imaginary one. A polar distortion is one that allows a polarisation which the ions on their ideal sites wouldn't, and may be only a dopant's off-centring. Shifts are from the nearest ideal sites, less the anions' mean shift. Their polarisation has no part from the electrons, and includes that of the atoms that move around a dopant or vacancy, which isn't ferroelectricity. Space groups hold within 0.012 Å, and coordinations are Hoppe's effective ones. A cell's framework is the bonds of the cations on Ti's sites, up to 1.3 times each one's mean length. The cell counts as its phase while it keeps most of the ideal framework's bonds, gains few others, and keeps roughly its shape, so it may be tilted, distorted, or rebuilt around a dopant.", "known_errors": ["Against measurements, where the first method is judged by marks that were set beforehand. In these checks alone, a cell with any polar distortion counts as having a 1/ε of 0, since none of the measured crystals is ferroelectric.", "1/ε of zirconates, hafnates, scandates and like perovskites at room temperature, in r²SCAN+rVV10, PBEsol and the LDA: 22 values are off by a mean 10%, 13% and 11%, or with signs −2.5%, −8% and −2.3% (mark 20%). That passes.", "1/ε between undoped oxides or their axes, in r²SCAN+rVV10, PBEsol and the LDA: 20 changes are off by 23%, 24% and 26% of their mean size (mark 50%); the sign is right in 20, 20 and 20 of 20 (mark 80%). That passes. Scored again afterwards, with each polar cell's own permittivity: 20 changes are off by 24%, 26% and 26% of their mean size; the sign is right in 20, 19 and 20 of 20.", "1/ε with doping or alloying, in rutile, perovskites and MgO, where Al in rutile has only a sign, in r²SCAN+rVV10, PBEsol and the LDA: 7 changes are off by 132%, 122% and 136% of their mean size (mark 50%); the sign is right in 8, 5 and 7 of 10 (mark 80%). That misses. Scored again afterwards, with each polar cell's own permittivity: 7 changes are off by 62%, 72% and 63% of their mean size; the sign is right in 8, 6 and 7 of 10.", "The permittivity in a field has no check against measurements for such oxides.", "Undoped oxides' soft modes at room temperature, in r²SCAN+rVV10, PBEsol and the LDA: 11 values are off by a mean 17%, 27% and 15%, or with signs −14%, −27% and −9% (mark 15%). That misses.", "Undoped oxides' lattice constants at room temperature, in r²SCAN+rVV10, PBEsol and the LDA: 12 values are off by a mean 0.2%, 0.3% and 1.2%, or with signs −0.2%, −0.3% and −1.2% (mark 0.5%). That passes.", "Undoped oxides' optical permittivity, which for the first method is PBEsol's on its structure, in r²SCAN+rVV10, PBEsol and the LDA: 7 values are off by a mean 15%, 16% and 15%, or with signs 15%, 16% and 15% (mark 10%). That misses.", "Undoped oxides' gaps, mostly optical ones, in HSE06, the dielectric-dependent hybrid, r²SCAN+rVV10, PBEsol and the LDA: 18 values are off by a mean 8%, 6%, 29%, 42% and 40%, or with signs −2.6%, 3.0%, −29%, −42% and −40% (mark 10%); 11 changes are off by 38%, 20%, 38%, 48% and 43% of their mean size (mark 50%); the sign is right in 10, 11, 10, 9 and 10 of 11 (mark 80%). That passes.", "Undoped CaTiO₃'s permittivity in r²SCAN+rVV10 is about 290 to 590 along its axes, against a measured 170 at room temperature (quoted by Železný and others).", "A ferroelectric cell's permittivity is that of one frozen domain. So a dopant or strain that makes it more polar can lower it here, and yet raise it at room temperature, by bringing the Curie point nearer. No such permittivity has a check against measurements.", "A finer k-mesh moved a soft mode's force constant by up to 0.1 eV/Å² in rutile, anatase and SrTiO₃, which is about 3% of a permittivity of 100, and 30% of one of 1,000. Equivalent axes can differ by as much. Four cases were repeated whole on finer meshes, which moved their gaps by under 1%.", "In the first 63 repeats in Quantum ESPRESSO, with other potentials, PBEsol's 1/ε differed by a median 3%. Soft crystals differed more: KTaO₃'s permittivity was about 330 here and 2,500 there, and BaO's 109 and 75.", "A doped cell is one arrangement, and not an average over them. So the arrangement, and the cell's shape, can decide the sign of a change, and of a trend with the share.", "The learned potential slightly favours polar forms. Of the first 135 cells that were searched again from another seed, two ended lower, by 1 and 4 meV per formula unit. "], "doubts": ["Some of these results are doubtful; see the notes after them."], "static_permittivity_along_a_b_c": {"r²SCAN+rVV10": [45.0, 35.0, 50.4], "PBEsol": [49.1, 37.5, 56.5], "LDA": [41.9, 35.4, 53.1]}, "mean_static_permittivity": {"r²SCAN+rVV10": 43.5, "PBEsol": 47.7, "LDA": 43.5}, "principal_static_permittivities": {"r²SCAN+rVV10": [34.3, 44.3, 51.9], "PBEsol": [36.2, 48.5, 58.4], "LDA": [34.4, 41.5, 54.6]}, "optical_permittivity_along_a_b_c": {"PBEsol on the r²SCAN+rVV10 structure": [5.13, 5.03, 4.99], "PBEsol": [5.12, 5.02, 4.98], "LDA": [5.16, 5.07, 5.04]}, "along c (the most polarisable axis in PBEsol)": {"static_permittivity's_numerical_range": {"r²SCAN+rVV10": [47.1, 54.8], "PBEsol": [51.8, 63.4], "LDA": [49.0, 59.1]}, "permittivity_between_fields_of_±1_MV_per_cm": {"r²SCAN+rVV10": 50.2, "PBEsol": 56.1, "LDA": 53.0}, "polarisation_gained_in_each_field_uC_per_cm2": {"r²SCAN+rVV10": [4.42, 4.29], "PBEsol": [4.82, 4.94], "LDA": [4.59, 4.61]}, "energy_stored_in_each_field_J_per_cm3": {"r²SCAN+rVV10": [2.21, 2.12], "PBEsol": [2.39, 2.46], "LDA": [2.3, 2.3]}}, "soft_mode_along_a_b_c_per_cm": {"r²SCAN+rVV10": [201, 185, 81], "PBEsol": [193, 176, 73], "LDA": [203, 182, 72]}, "its_share_of_the_ions'_permittivity": {"r²SCAN+rVV10": [0.34, 0.09, 0.22], "PBEsol": [0.32, 0.12, 0.3], "LDA": [0.26, 0.13, 0.25]}, "the_cell's_lowest_and_highest_optical_vibration_per_cm": {"PBEsol": [73, 777]}, "gap_eV": {"r²SCAN+rVV10": 3.42, "PBEsol": 3.02, "LDA": 2.92, "HSE06": 4.62, "dielectric-dependent hybrid": 4.88}, "dielectric-dependent_hybrid's_share_of_exact_exchange": 0.198, "space_group": {"r²SCAN+rVV10": "P1, with a polar distortion", "PBEsol": "P1, with a polar distortion", "LDA": "P1, with a polar distortion"}, "a_b_c_A": {"r²SCAN+rVV10": [3.929, 3.945, 3.933], "PBEsol": [3.92, 3.939, 3.927], "LDA": [3.887, 3.899, 3.885]}, "angles_deg": {"r²SCAN+rVV10": [90.2, 90.2, 88.2], "PBEsol": [90.2, 90.2, 88.2], "LDA": [90.2, 90.2, 88.0]}, "volume_per_formula_unit_A3": {"r²SCAN+rVV10": 60.93, "PBEsol": 60.61, "LDA": 58.83}, "mean_polar_shift_of_Ti_along_a_b_c_A": {"r²SCAN+rVV10": [0.0, 0.079, -0.081], "PBEsol": [0.0, 0.08, -0.083], "LDA": [0.001, 0.069, -0.07]}, "polarisation_of_the_ions'_shifts_by_formal_charges_uC_per_cm2": {"r²SCAN+rVV10": 6.2, "PBEsol": 6.2, "LDA": 5.2}, "mean_angle_at_the_anions_that_join_octahedra_deg": {"r²SCAN+rVV10": 147.7, "PBEsol": 147.5, "LDA": 146.8}, "what_explains_them_in_r²SCAN+rVV10": {"by_element": {"Ca": {"mean_bond_A": 2.445, "shortest_bond_A": 2.296, "coordination": 6.7, "largest_shift_A": 0.37, "mean_PBEsol_born_charge_along_a_b_c_e": [2.44, 2.45, 2.38]}, "Ti": {"mean_bond_A": 1.953, "shortest_bond_A": 1.858, "coordination": 5.4, "largest_shift_A": 0.15, "mean_PBEsol_born_charge_along_a_b_c_e": [5.96, 5.74, 5.85]}, "Zr": {"mean_bond_A": 2.086, "shortest_bond_A": 2.053, "coordination": 6.0, "largest_shift_A": 0.02, "mean_PBEsol_born_charge_along_a_b_c_e": [6.16, 5.98, 5.86]}, "O": {"largest_shift_A": 0.7, "mean_PBEsol_born_charge_along_a_b_c_e": [-2.84, -2.78, -2.75]}}, "framework's_bonds": {"ideal": 48, "lost": 0, "new": 0}, "valence_edge": {"over_the_mean_potential_at_the_oxygen_cores_eV": 121.62, "elements'_shares": {"O": 0.96}}, "conduction_edge": {"over_the_mean_potential_at_the_oxygen_cores_eV": 125.03, "elements'_shares": {"Ti": 0.83, "O": 0.08, "Zr": 0.07}}}, "changes": {"from": "perovskite CaTiO₃, stress-free", "1000 over the mean static permittivity": {"r²SCAN+rVV10": 21.0, "PBEsol": 20.8, "LDA": 17.8, "methods_agree_on_the_sign": "yes", "note": "In PBEsol this change is only an estimate, since a direction in the cell that it's compared with is too flat to resolve. With a force constant of 0.02 eV/Å² there, 1000 over that cell's permittivity is 0.2, but it could be from 0 to 0.9."}, "the permittivity between fields of ±1 MV/cm along the most polarisable axis": {"r²SCAN+rVV10": -140.8, "PBEsol": -151.9, "LDA": -96.0, "methods_agree_on_the_sign": "yes"}, "the gap, in eV": {"r²SCAN+rVV10": 0.58, "PBEsol": 0.59, "LDA": 0.5, "HSE06": 0.65, "dielectric-dependent hybrid": 1.02, "methods_agree_on_the_sign": "yes"}}, "r²SCAN+rVV10_structure": {"cell_A": [[7.857, 0.122, -0.012], [0.122, 7.888, -0.011], [-0.012, -0.011, 7.866]], "fractional_positions": {"Ca": "0.0308 0.0275 0.0046; 0.9936 0.9653 0.5000; 0.0396 0.5225 0.0010; 0.9770 0.4803 0.5006; 0.5225 0.0179 0.0074; 0.4593 0.9806 0.4899; 0.5046 0.5397 0.0010; 0.4712 0.4743 0.4935", "Ti": "0.2528 0.2651 0.2448; 0.2437 0.7638 0.2407; 0.2533 0.7468 0.7372", "Zr": "0.2508 0.2484 0.7488; 0.7510 0.2497 0.2490; 0.7488 0.2505 0.7501; 0.7517 0.7486 0.2521; 0.7487 0.7514 0.7515", "O": "0.2840 0.1935 0.0076; 0.0096 0.2949 0.1957; 0.2040 0.9921 0.2900; 0.2160 0.3011 0.4893; 0.0001 0.3076 0.8046; 0.2002 0.9912 0.7118; 0.1962 0.7740 0.0092; 0.0116 0.7025 0.3026; 0.2957 0.4938 0.2097; 0.3045 0.7237 0.5067; 0.0110 0.7020 0.7061; 0.2993 0.5067 0.7909; 0.6697 0.2903 0.9997; 0.4912 0.2003 0.2968; 0.7972 0.9971 0.1864; 0.8291 0.2111 0.4989; 0.5003 0.1942 0.6877; 0.8017 0.9991 0.8164; 0.7796 0.6700 0.0021; 0.4888 0.7913 0.2083; 0.7043 0.5004 0.3155; 0.7201 0.8313 0.5015; 0.4886 0.7963 0.8055; 0.6981 0.5029 0.6847"}}, "notes_on_the_results": {"doubts": ["In r²SCAN+rVV10, PBEsol and the LDA the cell is polar, so its permittivity may be a frozen ferroelectric's, and far from that at room temperature."]}, "run_times": ["a search with the learned potential PET-MAD, 3 runs (20 to 40 atoms): 64 to 227 s each on 16 vCPUs (AMD EPYC).", "PBEsol relaxation in VASP, 4 runs (40 atoms): 211 to 319 s each on 32 vCPUs (AMD EPYC, Intel Xeon).", "PBEsol forces on displaced atoms in VASP, 13 runs (40 atoms): 1,105 to 2,349 s each on 32 vCPUs (AMD EPYC, Intel Xeon).", "r²SCAN+rVV10 relaxation in VASP (40 atoms): 1,587 s on 32 vCPUs (AMD EPYC).", "PBEsol permittivity and Born charges by perturbation theory in VASP, 2 runs (40 atoms): 1,350 to 1,420 s each on 32 vCPUs (AMD EPYC, Intel Xeon).", "r²SCAN+rVV10 forces on displaced atoms in VASP, 9 runs (40 atoms): 947 to 1,529 s each on 32 vCPUs (AMD EPYC, Intel Xeon).", "r²SCAN+rVV10 relaxation under constant forces in VASP, 2 runs (40 atoms): 1,138 to 1,654 s each on 32 vCPUs (Intel Xeon).", "r²SCAN+rVV10 levels on a fine mesh in VASP (40 atoms): 619 s on 32 vCPUs (Intel Xeon).", "PBEsol relaxation under constant forces in VASP, 2 runs (40 atoms): 261 to 316 s each on 32 vCPUs (AMD EPYC, Intel Xeon).", "PBEsol levels on a fine mesh in VASP, 2 runs (40 atoms): 551 to 952 s each on 32 vCPUs (AMD EPYC).", "LDA relaxation in VASP (40 atoms): 387 s on 32 vCPUs (AMD EPYC).", "LDA forces on displaced atoms in VASP, 4 runs (40 atoms): 242 to 1,683 s each on 32 vCPUs (AMD EPYC, Intel Xeon).", "LDA permittivity and Born charges by perturbation theory in VASP (40 atoms): 861 s on 32 vCPUs (AMD EPYC).", "LDA relaxation under constant forces in VASP, 2 runs (40 atoms): 361 to 393 s each on 32 vCPUs (AMD EPYC).", "LDA levels on a fine mesh in VASP (40 atoms): 549 s on 32 vCPUs (AMD EPYC).", "HSE06 single point in VASP, 3 runs (20 to 40 atoms): 455 to 1,187 s each on 32 vCPUs (AMD EPYC, Intel Xeon).", "dielectric-dependent hybrid single point in VASP (40 atoms): 1,150 s on 32 vCPUs (AMD EPYC).", "PBEsol relaxation in VASP, 4 runs (20 atoms): 86 to 145 s each on 16 vCPUs (AMD EPYC, Intel Xeon).", "PBEsol forces on displaced atoms in VASP, 4 runs (20 atoms): 560 to 636 s each on 16 vCPUs (AMD EPYC).", "r²SCAN+rVV10 relaxation in VASP, 2 runs (20 atoms): 630 to 686 s each on 16 vCPUs (AMD EPYC).", "PBEsol permittivity and Born charges by perturbation theory in VASP, 2 runs (20 atoms): 764 to 872 s each on 16 vCPUs (AMD EPYC).", "r²SCAN+rVV10 forces on displaced atoms in VASP, 5 runs (20 atoms): 498 to 1,066 s each on 16 vCPUs (AMD EPYC, Intel Xeon).", "LDA relaxation in VASP, 2 runs (20 atoms): 141 to 154 s each on 16 vCPUs (AMD EPYC).", "LDA forces on displaced atoms in VASP, 3 runs (20 atoms): 151 to 623 s each on 16 vCPUs (AMD EPYC).", "PBEsol levels on a fine mesh in VASP, 2 runs (20 atoms): 107 to 126 s each on 16 vCPUs (AMD EPYC, Intel Xeon)."]}